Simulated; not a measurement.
{"formula": "Cs2PaF7", "space_group": "C2/c", "property": "electronic permittivity and Born charges", "method": {"name": "HSE06 perturbation theory, with the ions held, on the structure from r²SCAN", "program": "dft", "known_error": "In our tests of HSE06 on 19 crystals without moments, the electronic permittivity was typically 2% from the measured one, and at worst 35% too low, but no tested crystal had Pa or a heavier actinide."}, "notes": ["The indices and the reflectance, at normal incidence, hold well below the gap and above the vibrations, and the polarisability is by Clausius and Mossotti's relation. A single permittivity is a mean over directions, and the single index and the reflectance follow from the mean electronic permittivity. The principal indices are listed lowest first, and the birefringence is their spread.", "Tensors have x along a and y in the plane of a and b, and a Born tensor is that of the atom at its site's listed position, with a row for each direction of the field. An element's sites are numbered in the structure's order.", "The structure's stability wasn't tested in HSE06.", "The values leave out spin–orbit coupling.", "The remaining notes are on the crystal's structure and ground state.", "Few compounds of Pa have been made, so a missing competing phase is likelier than usual.", "Where empty 5f levels set the gap, that in r²SCAN can be far narrower than a hybrid functional's, and we haven't tested it against measurement.", "With spin–orbit coupling a gap in r²SCAN is usually too narrow, so it needn't be nearer the real one than the gap without."], "structure": {"cell": {"a": 14.459, "b": 7.305, "c": 8.3, "beta": 122.63}, "sites": [["Cs", "8f", 0.1703, 0.0122, 0.1197], ["Pa", "4e", 0, 0.4693, 0.25], ["F", "4e", 0, 0.1653, 0.25], ["F", "8f", 0.0688, 0.3778, 0.0752], ["F", "8f", 0.1052, 0.3002, 0.7882], ["F", "8f", 0.1626, 0.38, 0.4725]], "relaxed_in": "r²SCAN", "starting_structure": "a measured one from the Crystallography Open Database"}, "values": {"electronic_permittivity": 2.4, "refractive_index": 1.55, "principal_refractive_indices": [1.546, 1.547, 1.553], "birefringence": 0.007, "reflectance_below_the_gap": 0.046, "electronic_polarisability_Å3_per_formula_unit": 14.0, "electronic_permittivity_tensor": [[2.41, 0, 0], [0, 2.39, 0], [0, 0, 2.39]], "born_charges_e": [{"site": "Cs", "mean": 1.4, "tensor": [[1.38, -0.03, 0.09], [-0.05, 1.48, 0.05], [0.07, 0.1, 1.34]]}, {"site": "Pa", "mean": 6.02, "tensor": [[6.13, 0, -0.22], [0, 5.8, 0], [-0.12, 0, 6.13]]}, {"site": "F1", "mean": -1.24, "tensor": [[-0.8, 0, -0.05], [0, -2.03, 0], [-0.02, 0, -0.9]]}, {"site": "F2", "mean": -1.3, "tensor": [[-1.41, 0.24, 0.68], [0.23, -0.9, 0.1], [0.7, 0.07, -1.6]]}, {"site": "F3", "mean": -1.24, "tensor": [[-1.31, 0.72, -0.04], [0.69, -1.61, 0.16], [-0.05, 0.14, -0.8]]}, {"site": "F4", "mean": -1.24, "tensor": [[-1.32, 0.22, -0.59], [0.21, -0.85, 0.29], [-0.65, 0.29, -1.56]]}]}, "ground_state": {"method": "r²SCAN", "program": "dft", "energy_above_hull_meV_per_atom": 0, "magnetic_order": "none"}, "run_times": {"this_property": ["HSE06 single point (20 atoms, 8 k-points): 56 s on 16 vCPUs (AMD EPYC).", "HSE06 DFPT permittivity and Born charges with their ground state (20 atoms, 8 k-points): 6.7 min on 16 vCPUs (AMD EPYC).", "Together these used 2.0 vCPU-hours."]}}